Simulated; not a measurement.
{"formula": "SrRu2GeN", "space_group": "Cmcm", "property": "electric field gradients and quadrupole couplings", "method": {"name": "r²SCAN", "program": "dft", "known_error": "In our tests on 74 crystals, 83 quadrupole couplings of various elements lay typically 10% from the measured ones, and within 25% four times in five, though small ones can be far off."}, "notes": ["The gradients are for atoms at rest. Vzz is the tensor's principal value of largest size. A coupling is the size of eQVzz/h, for the isotope's tabulated quadrupole moment Q (Stone, IAEA, INDC(NDS)-0833, 2021)."], "caution": "Some of these results are doubtful; see the notes after them.", "values": {"sites": {"Sr": {"Vzz_1e21_V_per_m2": 1.8, "asymmetry": 0.43, "isotope": "87Sr", "quadrupole_coupling_size_MHz": 13.3, "highest_NQR_line_MHz": 2.18}, "Ru": {"Vzz_1e21_V_per_m2": 8.73, "asymmetry": 0.87, "isotope": "101Ru", "quadrupole_coupling_size_MHz": 97.1, "highest_NQR_line_MHz": 26.2}, "Ge": {"Vzz_1e21_V_per_m2": -2.93, "asymmetry": 0.93, "isotope": "73Ge", "quadrupole_coupling_size_MHz": 13.9, "highest_NQR_line_MHz": 2.15}, "N": {"Vzz_1e21_V_per_m2": -2.14, "asymmetry": 0.61, "Vzz_axis": "towards a neighbouring Ru", "isotope": "14N", "quadrupole_coupling_size_MHz": 1.06, "highest_NQR_line_MHz": 0.957}}}, "structure": {"cell": {"a": 3.957, "b": 11.209, "c": 7.323}, "sites": [["Sr", "4c", 0, 0.4531, 0.25], ["Ru", "8f", 0, 0.1611, 0.0547], ["Ge", "4c", 0, 0.7297, 0.25], ["N", "4a", 0, 0, 0]], "relaxed_in": "r²SCAN", "starting_structure": "a calculated one from the Alexandria database"}, "ground_state": {"method": "r²SCAN", "program": "dft", "energy_above_hull_meV_per_atom": 0, "magnetic_order": "none"}, "notes_on_the_results": {"notes": ["By Löwdin's projections, N's p orbital along the axis of Vzz holds 1.29 electrons, and the two across it 1.31 each on average. These counts move charge from anions to cations, so they compare only between sites with like neighbours, and to about 0.03 electron. In our tests an imbalance of under 0.2 electron followed the gradient poorly.", "At Sr, Ru and Ge, a coarser mesh of k-points may change the gradient by up to a quarter, or by 0.04 × 10²¹ V/m² where it is small.", "Where the asymmetry is near 1, Vzz's sign and axis say little."]}, "run_times": {"this_property": ["r²SCAN single point with electric field gradients, 2 runs (10 atoms): 12 s (1,152 k-points) and 23 s (2,400 k-points) on 16 vCPUs (AMD EPYC).", "r²SCAN single point (10 atoms, 540 k-points): 30 s on 4 vCPUs (AMD EPYC).", "Together these used 11 vCPU-minutes."]}}